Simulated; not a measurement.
{"formula": "La2ZnGa", "space_group": "P4/mmm", "property": "Bader charges", "method": {"name": "r²SCAN, with Bader's analysis of the density", "program": "our DFT code", "known_error": "In our tests on over 100 crystals, our DFT code's and VASP's mean charges of an element differed by 0.01 e in the median, and by about 0.3 e at most, in perchlorates, where our DFT code's match a calculation with all the electrons."}, "notes": ["A Bader charge is not an oxidation state: in a salt it's usually smaller, and in an alloy it also counts how the atoms share the space.", "Our own script averages the atoms' charges, and gives any maximum of the density on a bond between two like atoms of a non-metal or metalloid to those atoms.", "Electrons between the atoms, as in an electride, count as an atom's unless the density has a maximum there."], "caution": "The crystal's structure or ground state is in some doubt; see the notes after the results.", "values": {"mean_charges_e": {"La": 1.17, "Zn": -1.02, "Ga": -1.32}, "mean_basin_volumes_Å3": {"La": 25.3, "Zn": 26.6, "Ga": 29.7}}, "structure": {"cell": {"a": 5.325, "c": 3.769}, "sites": [["La", "2e", 0, 0.5, 0.5], ["Zn", "1a", 0, 0, 0], ["Ga", "1c", 0.5, 0.5, 0]], "relaxed_in": "r²SCAN", "starting_structure": "a calculated one from the Alexandria database"}, "ground_state": {"method": "r²SCAN", "program": "our DFT code", "energy_above_hull_meV_per_atom": 37, "magnetic_order": "none"}, "notes_on_the_results": {"notes": ["The remaining notes are on the crystal's structure and ground state.", "Another structure of this formula, one from the Materials Project in space group Fm-3m, lies 12 meV per atom below the crystal."]}, "run_times": {"this_property": ["Our DFT code, r²SCAN single point with Bader charges (4 atoms, 1,944 k-points): 23 s on 4 vCPUs (AMD EPYC)."]}}